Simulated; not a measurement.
{"formula": "Hf5Sn3", "space_group": "P6_3/mcm", "property": "relaxed structure and ground state", "method": {"name": "vdW-DF-cx", "program": "VASP 6.6.1", "in_general": "The crystal is relaxed with density functional theory in VASP, a plane-wave PAW code, using vdW-DF-cx, a nonlocal van der Waals functional, with spin. DFT starts from a learned potential's guess (PET-MAD or PET-OMat) where that lies near the starting structure, and from the starting structure too where the guess goes far. A few collinear magnetic orders are tried wherever a moment survives, and the relaxation keeps the starting symmetry unless such an order lowers it. All this is at 0 K, for perfectly ordered crystals, without zero-point energy, spin–orbit coupling or a Hubbard U. VASP gives the energies, forces and stresses, and our own optimiser moves the atoms and the cell, with the stress corrected for the finite cutoff."}, "values": {"volume_Å3_per_atom": 21.35, "density_g_per_cm3": 12.14, "formation_energy_eV_per_atom": -0.431, "band_gap_eV": 0.0, "magnetic_order": "none"}, "structure": {"cell": {"a": 8.351, "c": 5.655}, "sites": [["Hf", "4d", "1/3", "2/3", 0], ["Hf", "6g", 0.2439, 0, 0.25], ["Sn", "6g", 0.6068, 0, 0.25]], "relaxed_in": "vdW-DF-cx", "starting_structure": "a measured one from the Crystallography Open Database", "before_relaxation": {"space_group": "P6_3/mcm", "cell": {"a": 8.376, "c": 5.737}, "sites": [["Hf", "4d", "1/3", "2/3", 0], ["Hf", "6g", 0.24, 0, 0.25], ["Sn", "6g", 0.615, 0, 0.25]]}}, "measured": ["Measured at an unlisted temperature: a = 8.376 Å and c = 5.737 Å (Monatshefte für Chemie 91, 1174, 1960; COD 1523285). The relaxed volume is 2.0% smaller. In the measured cell, the relaxed fractional coordinates put every atom within 0.07 Å of its measured place."], "notes_on_the_results": {"notes": ["Relaxed Hf₅Sn₃: space group P6_3/mcm, 16 atoms in the primitive cell, 21.35 Å³ per atom, 12.14 g/cm³", "Neighbours: Hf1 has 8 Hf (2 at 2.83 and 6 at 3.52 Å) and 6 Sn at 2.93 Å. Hf2 has 5 Sn (2 at 2.87, 1 at 3.03 and 2 at 3.09 Å) and 10 Hf (4 at 3.48, 4 at 3.52 and 2 at 3.53 Å). Sn has 9 Hf at 2.87 to 3.09 Å and 2 Sn at 3.34 Å.", "Formation energy: −0.431 eV per atom, from hcp Hf (space group P6_3/mmc) and white Sn (space group I4_1/amd; vdW-DF-cx puts this form 56 meV per atom lower than grey Sn).", "Magnetism: no moments. No lower state came from starting with parallel spins.", "Band gap (vdW-DF-cx): none, so it is a metal. The density of states at the Fermi level, averaged over about 0.1 eV, is 0.48 per eV per atom."]}, "run_times": {"this_calculation": ["VASP, vdW-DF-cx single point, 4 runs (16 atoms): from 2.1 min (96 k-points, spin-polarised, light settings) to 2.8 min (175 k-points) on 32 vCPUs (AMD EPYC), summing to 9.4 min.", "The learned potential PET-OMat, finite-difference Hessian to precondition DFT's relaxation, 2 runs (16 atoms): 8 to 10 s each on 4 vCPUs.", "VASP, vdW-DF-cx relaxation, 2 runs (16 atoms): 7.0 min (175 k-points, 3 steps) and 7.9 min (96 k-points, 4 steps) on 32 vCPUs.", "VASP, vdW-DF-cx single point with band energies (16 atoms, 175 k-points, bands at 68 k-points): 10 min on 32 vCPUs (AMD EPYC).", "Together these used 19 vCPU-hours."]}}